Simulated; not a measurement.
{"formula": "ZnWO4", "space_group": "P2/c", "property": "the optical frequencies, with the atoms that move in each", "method": {"name": "lattice dynamics at Γ, starting from the crystal as relaxed in PBE0", "program": "our DFT code", "run_in": "PBE0", "as_run": ["Our DFT code calculated the vibrations at Γ by perturbation theory in PBE0, for the relaxed crystal. The force constants come from a coarser k-mesh than usual, and are corrected by the change that r²SCAN shows between the two."], "in_general": "The harmonic frequencies at the zone centre of the primitive cell are calculated in the ground state's own method and magnetic order, for a metal or an insulator. They leave out the longitudinal shift, anharmonicity and the rest of the zone, so they can't show that a crystal is stable. Against 15 or more crystals' measurements, r²SCAN's and HSE06's highest frequency was typically 2 or 3% off, more if soft. Our DFT code gives the force constants, or VASP the forces on displaced atoms, from which our own scripts take them. The scripts impose the crystal's symmetry and the acoustic sum rule, and find the modes."}, "notes": ["Our DFT code calculated the vibrations at Γ by perturbation theory in PBE0, for the relaxed crystal. The force constants come from a coarser k-mesh than usual, and are corrected by the change that r²SCAN shows between the two."], "values": {"lowest_optical_vibration_at_Γ_in_cm⁻¹": 85, "highest_vibration_at_Γ_without_the_longitudinal_shift_in_cm⁻¹": 929}, "structure": {"cell": {"a": 4.695, "b": 5.747, "c": 4.908, "beta": 90.8}, "sites": [["Zn", "2e", 0, 0.1835, 0.25], ["W", "2f", 0.5, 0.6822, 0.25], ["O", "4g", 0.2456, 0.1269, 0.5979], ["O", "4g", 0.2857, 0.3947, 0.0622]], "relaxed_in": "PBE0", "starting_structure": "a measured one from the Crystallography Open Database"}, "notes_on_the_results": {"notes": ["Optical vibrations at Γ in cm⁻¹, each with the element that has the largest share of its kinetic energy: 85 (75% W), 119 (70% Zn), 136 (51% Zn), 139 (75% Zn), 144 (79% Zn), 169 (75% Zn), 174 (76% Zn), 189 (61% W), 192 (74% O), 244 (81% O), 262 (85% O), 275 (43% W), 277 (98% O), 283 (69% O), 318 (99% O), 325 (98% O), 345 (84% O), 347 (97% O), 355 (91% O), 415 (98% O), 433 (100% O), 455 (98% O), 514 (98% O), 516 (96% O), 550 (100% O), 555 (90% O), 664 (95% O), 673 (98% O), 716 (96% O), 769 (89% O), 792 (91% O), 888 (99% O), 929 (96% O). In a polar crystal these are the transverse frequencies.", "Each element's frequency in cm⁻¹, if one of its atoms moved in every primitive cell, all in step, with the other atoms held, as a root mean square over sites and directions: Zn 165, W 260 and O 523. The root mean square of all the frequencies at Γ, with the three acoustic ones as zero, is 445 cm⁻¹."]}, "run_times": {"this_calculation": ["Our DFT code, PBE0 DFPT Γ-point phonons with their ground state (12 atoms, 36 k-points): 7.6 min on 16 vCPUs (Intel Xeon).", "Our DFT code, r²SCAN DFPT Γ-point phonons with their ground state, 2 runs (12 atoms): 83 s (72 k-points) and 2.5 min (36 k-points) on 16 vCPUs (Intel Xeon).", "Together these used 3.0 vCPU-hours."]}}